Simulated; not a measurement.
{"formula": "CsMnF4·2H2O", "space_group": "C2/c", "property": "infrared spectrum", "method": {"name": "r²SCAN+U (U = 1.7 eV on Mn), from the harmonic vibrations at Γ and the Born charges, with those charges from Berry phases, and with the electronic permittivity in HSE06", "program": "dft", "known_error": "In our tests of r²SCAN on 200 measured infrared and Raman lines of 41 crystals, half of the frequencies were within 1.6% and nine in ten within 7%, soft ones worst, but no intensity was compared with a measurement; none of those tests was on a magnet."}, "notes": ["In our tests HSE06's electronic permittivity was 5% below the measured one in MnO, and 7 to 25% below PBEsol+U's in four oxides.", "By symmetry, the optical modes are 16Ag + 17Bg, seen in Raman spectra alone; and 18Au + 18Bu, seen in infrared spectra alone.", "Only a few kinds of bond are examined in naming a mode's motion, so it may also stretch others.", "The lines are at their harmonic, transverse frequencies. Stability away from Γ wasn't calculated. Intensities are areas, averaged over directions and for a mole of the formula as it's written. A relative one has the largest as 100, and is null where symmetry forbids the line. Brackets give the direction of the field that is absorbed. Only the main shares of the kinetic energy are given.", "Harmonic stretches of bonds to H lie several per cent above the real ones.", "The remaining notes are on the crystal's structure and ground state.", "A measured crystal that otherwise matches it is reported with a distortion to a lower symmetry, which the calculated one lacks.", "In our tests on five chlorides and bromides, the gap in r²SCAN with a U was up to 1.5 eV too narrow. We have tested no fluoride, whose gap may be several eV too narrow.", "r²SCAN+U can choose the wrong magnetic order, or give one to a crystal that really has none."], "caution": "The crystal's structure or ground state is in some doubt; see the notes after the results.", "structure": {"cell": {"a": 11.971, "b": 6.576, "c": 9.31, "beta": 122.56}, "sites": [["Cs", "4e", 0, 0.2205, 0.25], ["Mn", "4c", 0.25, 0.25, 0], ["O", "8f", 0.1269, 0.3563, 0.7311], ["H", "8f", 0.0465, 0.2831, 0.6474], ["H", "8f", 0.1698, 0.405, 0.6728], ["F", "8f", 0.0968, 0.1675, 0.9885], ["F", "8f", 0.2326, 0.4899, 0.5644]], "relaxed_in": "r²SCAN+U (U = 1.7 eV on Mn)", "starting_structure": "a measured one from the Crystallography Open Database"}, "values": {"infrared_active_lines": 36, "strongest_line_cm-1": 3449, "its_intensity_km_per_mol": 2838, "total_intensity_km_per_mol": 8285, "highest_polar_longitudinal_frequency_cm-1": 3512, "lines": [{"frequency_cm-1": 43, "symmetry": "Bg", "relative_intensity": null, "raman_active": true, "kinetic_energy": "Cs 80%"}, {"frequency_cm-1": 54, "symmetry": "Bu (⊥ b)", "relative_intensity": 0, "raman_active": false, "kinetic_energy": "Cs 38%, F 30%, Mn 21%"}, {"frequency_cm-1": 58, "symmetry": "Ag", "relative_intensity": null, "raman_active": true, "kinetic_energy": "Cs 87%"}, {"frequency_cm-1": 60, "symmetry": "Bg", "relative_intensity": null, "raman_active": true, "kinetic_energy": "Cs 94%"}, {"frequency_cm-1": 69, "symmetry": "Bu (⊥ b)", "relative_intensity": 0, "raman_active": false, "kinetic_energy": "Cs 39%, F 29%, Mn 21%"}, {"frequency_cm-1": 81, "symmetry": "Ag", "relative_intensity": null, "raman_active": true, "kinetic_energy": "F 73%, O 21%"}, {"frequency_cm-1": 82, "symmetry": "Au (∥ b)", "relative_intensity": 0, "raman_active": false, "kinetic_energy": "Cs 48%, F 25%, Mn 18%"}, {"frequency_cm-1": 83, "symmetry": "Bu (⊥ b)", "relative_intensity": 0, "raman_active": false, "kinetic_energy": "F 34%, Cs 33%, Mn 23%"}, {"frequency_cm-1": 88, "symmetry": "Bg", "relative_intensity": null, "raman_active": true, "kinetic_energy": "F 76%"}, {"frequency_cm-1": 100, "symmetry": "Ag", "relative_intensity": null, "raman_active": true, "kinetic_energy": "F 55%, O 34%"}, {"frequency_cm-1": 104, "symmetry": "Au (∥ b)", "relative_intensity": 0, "raman_active": false, "kinetic_energy": "F 54%, Mn 40%"}, {"frequency_cm-1": 104, "symmetry": "Bg", "relative_intensity": null, "raman_active": true, "kinetic_energy": "F 46%, O 38%"}, {"frequency_cm-1": 121, "symmetry": "Ag", "relative_intensity": null, "raman_active": true, "kinetic_energy": "F 89%"}, {"frequency_cm-1": 122, "symmetry": "Au (∥ b)", "relative_intensity": 0, "raman_active": false, "kinetic_energy": "Mn 47%, F 40%"}, {"frequency_cm-1": 146, "symmetry": "Au (∥ b)", "relative_intensity": 0, "raman_active": false, "kinetic_energy": "F 80%, O 15%"}, {"frequency_cm-1": 154, "symmetry": "Bu (⊥ b)", "relative_intensity": 0, "raman_active": false, "kinetic_energy": "O 69%, F 22%", "motion": "shifts H₂O groups"}, {"frequency_cm-1": 162, "symmetry": "Au (∥ b)", "relative_intensity": 0, "raman_active": false, "kinetic_energy": "O 81%", "motion": "shifts H₂O groups"}, {"frequency_cm-1": 167, "symmetry": "Bu (⊥ b)", "relative_intensity": 0, "raman_active": false, "kinetic_energy": "F 81%, O 16%"}, {"frequency_cm-1": 170, "symmetry": "Bg", "relative_intensity": null, "raman_active": true, "kinetic_energy": "F 94%"}, {"frequency_cm-1": 188, "symmetry": "Bg", "relative_intensity": null, "raman_active": true, "kinetic_energy": "O 57%, F 40%", "motion": "shifts H₂O groups"}, {"frequency_cm-1": 198, "symmetry": "Ag", "relative_intensity": null, "raman_active": true, "kinetic_energy": "O 54%, F 42%", "motion": "shifts H₂O groups"}, {"frequency_cm-1": 243, "symmetry": "Bu (⊥ b)", "relative_intensity": 7, "raman_active": false, "kinetic_energy": "F 52%, Mn 41%"}, {"frequency_cm-1": 244, "symmetry": "Au (∥ b)", "relative_intensity": 0, "raman_active": false, "kinetic_energy": "F 48%, O 33%"}, {"frequency_cm-1": 248, "symmetry": "Au (∥ b)", "relative_intensity": 0, "raman_active": false, "kinetic_energy": "F 52%, O 36%"}, {"frequency_cm-1": 251, "symmetry": "Bg", "relative_intensity": null, "raman_active": true, "kinetic_energy": "O 60%, F 33%", "motion": "shifts H₂O groups"}, {"frequency_cm-1": 258, "symmetry": "Bu (⊥ b)", "relative_intensity": 0, "raman_active": false, "kinetic_energy": "F 74%, Mn 19%"}, {"frequency_cm-1": 263, "symmetry": "Ag", "relative_intensity": null, "raman_active": true, "kinetic_energy": "F 64%, O 32%"}, {"frequency_cm-1": 263, "symmetry": "Au (∥ b)", "relative_intensity": 0, "raman_active": false, "kinetic_energy": "F 78%"}, {"frequency_cm-1": 264, "symmetry": "Bu (⊥ b)", "relative_intensity": 2, "raman_active": false, "kinetic_energy": "F 59%, O 22%, Mn 16%"}, {"frequency_cm-1": 264, "symmetry": "Bg", "relative_intensity": null, "raman_active": true, "kinetic_energy": "F 60%, O 35%"}, {"frequency_cm-1": 278, "symmetry": "Bu (⊥ b)", "relative_intensity": 4, "raman_active": false, "kinetic_energy": "O 50%, F 30%", "motion": "shifts H₂O groups"}, {"frequency_cm-1": 279, "symmetry": "Ag", "relative_intensity": null, "raman_active": true, "kinetic_energy": "O 53%, F 38%", "motion": "shifts H₂O groups"}, {"frequency_cm-1": 296, "symmetry": "Au (∥ b)", "relative_intensity": 0, "raman_active": false, "kinetic_energy": "F 54%, O 27%"}, {"frequency_cm-1": 329, "symmetry": "Ag", "relative_intensity": null, "raman_active": true, "kinetic_energy": "O 51%, F 42%", "motion": "shifts H₂O groups"}, {"frequency_cm-1": 337, "symmetry": "Bg", "relative_intensity": null, "raman_active": true, "kinetic_energy": "O 59%, F 33%", "motion": "shifts H₂O groups"}, {"frequency_cm-1": 362, "symmetry": "Bu (⊥ b)", "relative_intensity": 0, "raman_active": false, "kinetic_energy": "O 54%, F 25%, Mn 15%", "motion": "shifts H₂O groups"}, {"frequency_cm-1": 365, "symmetry": "Ag", "relative_intensity": null, "raman_active": true, "kinetic_energy": "F 96%", "motion": "stretches Mn–F"}, {"frequency_cm-1": 366, "symmetry": "Bg", "relative_intensity": null, "raman_active": true, "kinetic_energy": "F 97%", "motion": "stretches Mn–F"}, {"frequency_cm-1": 386, "symmetry": "Au (∥ b)", "relative_intensity": 2, "raman_active": false, "kinetic_energy": "O 44%, Mn 27%, F 24%"}, {"frequency_cm-1": 528, "symmetry": "Ag", "relative_intensity": null, "raman_active": true, "kinetic_energy": "F 92%", "motion": "stretches Mn–F"}, {"frequency_cm-1": 528, "symmetry": "Bg", "relative_intensity": null, "raman_active": true, "kinetic_energy": "F 97%", "motion": "stretches Mn–F"}, {"frequency_cm-1": 546, "symmetry": "Bu (⊥ b)", "relative_intensity": 15, "raman_active": false, "kinetic_energy": "F 54%, Mn 45%", "motion": "stretches Mn–F"}, {"frequency_cm-1": 551, "symmetry": "Au (∥ b)", "relative_intensity": 6, "raman_active": false, "kinetic_energy": "F 55%, Mn 44%", "motion": "stretches Mn–F"}, {"frequency_cm-1": 557, "symmetry": "Bu (⊥ b)", "relative_intensity": 2, "raman_active": false, "kinetic_energy": "F 54%, Mn 43%", "motion": "stretches Mn–F"}, {"frequency_cm-1": 558, "symmetry": "Au (∥ b)", "relative_intensity": 4, "raman_active": false, "kinetic_energy": "F 55%, Mn 42%", "motion": "stretches Mn–F"}, {"frequency_cm-1": 639, "symmetry": "Bu (⊥ b)", "relative_intensity": 10, "raman_active": false, "kinetic_energy": "H 95%", "motion": "turns H₂O groups"}, {"frequency_cm-1": 645, "symmetry": "Bg", "relative_intensity": null, "raman_active": true, "kinetic_energy": "H 94%", "motion": "turns H₂O groups"}, {"frequency_cm-1": 692, "symmetry": "Au (∥ b)", "relative_intensity": 19, "raman_active": false, "kinetic_energy": "H 93%", "motion": "turns H₂O groups"}, {"frequency_cm-1": 701, "symmetry": "Ag", "relative_intensity": null, "raman_active": true, "kinetic_energy": "H 96%", "motion": "turns H₂O groups"}, {"frequency_cm-1": 710, "symmetry": "Au (∥ b)", "relative_intensity": 0, "raman_active": false, "kinetic_energy": "H 96%", "motion": "turns H₂O groups"}, {"frequency_cm-1": 715, "symmetry": "Bu (⊥ b)", "relative_intensity": 2, "raman_active": false, "kinetic_energy": "H 94%", "motion": "turns H₂O groups"}, {"frequency_cm-1": 726, "symmetry": "Ag", "relative_intensity": null, "raman_active": true, "kinetic_energy": "H 94%", "motion": "turns H₂O groups"}, {"frequency_cm-1": 745, "symmetry": "Bg", "relative_intensity": null, "raman_active": true, "kinetic_energy": "H 94%", "motion": "turns H₂O groups"}, {"frequency_cm-1": 773, "symmetry": "Ag", "relative_intensity": null, "raman_active": true, "kinetic_energy": "H 98%", "motion": "turns H₂O groups"}, {"frequency_cm-1": 774, "symmetry": "Bg", "relative_intensity": null, "raman_active": true, "kinetic_energy": "H 98%", "motion": "turns H₂O groups"}, {"frequency_cm-1": 788, "symmetry": "Au (∥ b)", "relative_intensity": 0, "raman_active": false, "kinetic_energy": "H 97%", "motion": "turns H₂O groups"}, {"frequency_cm-1": 792, "symmetry": "Bu (⊥ b)", "relative_intensity": 2, "raman_active": false, "kinetic_energy": "H 96%", "motion": "turns H₂O groups"}, {"frequency_cm-1": 1652, "symmetry": "Bu (⊥ b)", "relative_intensity": 7, "raman_active": false, "kinetic_energy": "H 94%", "motion": "bends H₂O groups"}, {"frequency_cm-1": 1659, "symmetry": "Bg", "relative_intensity": null, "raman_active": true, "kinetic_energy": "H 93%", "motion": "bends H₂O groups"}, {"frequency_cm-1": 1671, "symmetry": "Au (∥ b)", "relative_intensity": 0, "raman_active": false, "kinetic_energy": "H 94%", "motion": "bends H₂O groups"}, {"frequency_cm-1": 1674, "symmetry": "Ag", "relative_intensity": null, "raman_active": true, "kinetic_energy": "H 94%", "motion": "bends H₂O groups"}, {"frequency_cm-1": 3403, "symmetry": "Ag", "relative_intensity": null, "raman_active": true, "kinetic_energy": "H 96%", "motion": "stretches O–H"}, {"frequency_cm-1": 3406, "symmetry": "Bu (⊥ b)", "relative_intensity": 67, "raman_active": false, "kinetic_energy": "H 96%", "motion": "stretches O–H symmetrically"}, {"frequency_cm-1": 3410, "symmetry": "Au (∥ b)", "relative_intensity": 10, "raman_active": false, "kinetic_energy": "H 95%", "motion": "stretches O–H"}, {"frequency_cm-1": 3432, "symmetry": "Bg", "relative_intensity": null, "raman_active": true, "kinetic_energy": "H 93%", "motion": "stretches O–H"}, {"frequency_cm-1": 3446, "symmetry": "Ag", "relative_intensity": null, "raman_active": true, "kinetic_energy": "H 92%", "motion": "stretches O–H antisymmetrically"}, {"frequency_cm-1": 3449, "symmetry": "Bu (⊥ b)", "relative_intensity": 100, "raman_active": false, "kinetic_energy": "H 92%", "motion": "stretches O–H antisymmetrically"}, {"frequency_cm-1": 3454, "symmetry": "Au (∥ b)", "relative_intensity": 27, "raman_active": false, "kinetic_energy": "H 93%", "motion": "stretches O–H antisymmetrically"}, {"frequency_cm-1": 3463, "symmetry": "Bg", "relative_intensity": null, "raman_active": true, "kinetic_energy": "H 95%", "motion": "stretches O–H"}]}, "ground_state": {"method": "r²SCAN+U", "program": "dft", "energy_above_hull_meV_per_atom": 0, "magnetic_order": "ferromagnetic", "kind_of_order_is_decided_in_this_method": false}, "notes_on_the_results": {"notes": ["The Born charges, as means over directions and each element's atoms, are 1.32 for Cs, 2.94 for Mn, −1.10 for O, 0.60 for H and −1.12 for F. A line's dipole needn't follow from the mean Born charges, since their principal values run from 0.26 to 1.26 for H and from −1.87 to −0.69 for F.", "The remaining notes are on the crystal's structure and ground state.", "The crystal's relaxation began in space group C2 with 24 atoms in the primitive cell, and ended within 0.03 Å of the higher symmetry of space group C2/c.", "The magnetic order is undecided, since the lowest states are too close to rank with confidence.", "The gap depends on the order: in r²SCAN+U and on the same k-points, another state, with opposed spins and no net moment, has a gap that is 0.08 eV wider."]}, "run_times": {"this_property": ["r²SCAN+U finite-difference Γ-point phonons with their ground state (24 atoms, 48 k-points, spin-polarised): 5.6 min on 16 vCPUs (AMD EPYC).", "r²SCAN+U single point with Berry-phase polarisation, 37 runs (24 atoms, 5×5×5 k-mesh, spin-polarised): 16 to 49 s each on 16 vCPUs (AMD EPYC), summing to 19 min.", "HSE06 single point (24 atoms, 18 k-points, spin-polarised): 2.5 min on 16 vCPUs (AMD EPYC).", "HSE06 DFPT permittivity and Born charges with their ground state (24 atoms, 18 k-points, further k-points of its own for the field's response, spin-polarised): 2.9 min on 32 vCPUs (AMD EPYC).", "Together these used 8.8 vCPU-hours."]}}